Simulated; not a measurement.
{"formula": "TlCeAuSe3", "space_group": "Cmcm", "property": "orbital make-up of the electronic states", "method": {"name": "r²SCAN+rVV10, with Löwdin's projections of the states", "program": "our DFT code", "known_error": "In our tests on 61 crystals, our DFT code and VASP agreed within 0.05 eV on a centre and 1 point on a share nine times in ten, but another choice of orbitals often changes a share by 10 to 60% of itself, and typically moves a centre by 0.1 eV, or by 0.3 for an early metal's d and 0.7 for a metal's p."}, "notes": ["Our DFT code projects the states on free atoms' orbitals, made orthogonal by Löwdin's method, and our own script averages over energy, so counts and shares are approximate.", "A shell's centre is the mean energy of the middle 80% of its filled states, over all its element's atoms, and its marks are the means around their 10% and 90% points. Its count includes its share of the bonds, so a formally empty shell has one too.", "Energies are from the valence-band top, and states are counted down to −12 eV, or −17 for Tl 6s, Tl 6p, Ce 5d and Se 4p. A shell may have gaps between its marks, so its centre is a mean and needn't be a level. Weight in a distant band can pull a mark far out, and the centre too.", "The shares of the highest filled and the lowest empty state are means over any states that are degenerate with them. Those within 0.3 eV can differ, since a flatter band nearby can outweigh that state.", "The rest of the states lies in shells that aren't named, such as most elements' outer s, or in no orbital, as between the atoms. Most metals' empty p shells aren't projected on, so their neighbours' counts and shares take in part of that weight.", "The d shell of Ce is wide enough to take in part of the neighbours' states, so its weight in the filled states can be too high.", "The remaining notes are on the crystal's structure and ground state.", "r²SCAN leaves the 4f electron of trivalent Ce at the Fermi level, which can make an insulator a metal. A partly filled 4f shell has several states in r²SCAN, and a calculation can end in one that is up to 0.1 eV per atom above the lowest.", "Without spin–orbit coupling, a narrow gap in r²SCAN+rVV10 of a compound of Sb, Te, Hg or Tl can be too wide as well as too narrow.", "With spin–orbit coupling a gap in r²SCAN+rVV10 is usually too narrow, so it needn't be nearer the real one than the gap without."], "caution": "The crystal's structure or ground state is in some doubt; see the notes after the results.", "structure": {"cell": {"a": 4.181, "b": 14.143, "c": 10.77}, "sites": [["Tl", "4c", 0, 0.2478, 0.25], ["Ce", "4a", 0, 0, 0], ["Au", "4c", 0, 0.5466, 0.25], ["Se", "4c", 0, 0.9278, 0.25], ["Se", "8f", 0, 0.3638, 0.5436]], "relaxed_in": "r²SCAN+rVV10", "starting_structure": "a calculated one from the Alexandria database"}, "values": {"filled_shells": {"Tl 6s": {"electrons_per_atom": 1.9, "centre_eV": -4.55, "lower_mark_eV": -6.1, "upper_mark_eV": -1.3}, "Tl 6p": {"electrons_per_atom": 1.0, "centre_eV": null, "lower_mark_eV": null, "upper_mark_eV": -1.1}, "Ce 5d": {"electrons_per_atom": 2.2, "centre_eV": null, "lower_mark_eV": null, "upper_mark_eV": -1.1}, "Ce 4f": {"electrons_per_atom": 1.1, "centre_eV": -0.9, "lower_mark_eV": -2.2, "upper_mark_eV": -0.3}, "Au 5d": {"electrons_per_atom": 9.5, "centre_eV": -3.87, "lower_mark_eV": -4.8, "upper_mark_eV": -1.4}, "Se 4p": {"electrons_per_atom": 4.4, "centre_eV": -2.39, "lower_mark_eV": -4.9, "upper_mark_eV": -0.7}}, "shares_within_0.3_eV_of_the_valence_band_top_percent": {"Se 4p": 49, "Ce 4f": 23, "Au 5d": 17, "Tl 6s": 6, "Ce 5d": 2, "Tl 6p": 1, "the rest": 2}, "shares_within_0.3_eV_of_the_conduction_band_bottom_percent": {"Ce 4f": 96, "Se 4p": 2, "Ce 5d": 1}, "shares_of_the_highest_filled_state_percent": {"Se 4p": 38, "Ce 4f": 32, "Au 5d": 15, "Tl 6s": 13, "Tl 6p": 1, "the rest": 1}, "shares_of_the_lowest_empty_state_percent": {"Ce 4f": 96, "Tl 6p": 2, "the rest": 1}}, "ground_state": {"method": "r²SCAN+rVV10", "program": "our DFT code", "energy_above_hull_meV_per_atom": 23, "magnetic_order": "none"}, "notes_on_the_results": {"notes": ["Part of Tl 6p lies far down, among the s bands, which pull its lower mark down to −12.6 eV, and can pull its centre too, which comes out at −4.25 eV, so neither is given as a value.", "Part of Ce 5d lies far down, among the s bands, which pull its lower mark down to −11.3 eV, and can pull its centre too, which comes out at −3.43 eV, so neither is given as a value.", "These states are calculated without spin–orbit coupling, which would split Au 5d, Ce 4f, Se 4p and Tl 6p.", "The remaining notes are on the crystal's structure and ground state.", "Its Ce comes out tetravalent, with no moment, which is doubtful in a compound without N, O, F or Cl: in our tests Ce was trivalent in all 30 such compounds that had a gap and a measured structure, though most of their formulas ask for that. So the real crystal, if it exists, may have moments on Ce, and then a narrower gap or none, whatever the method's usual error."]}, "run_times": {"this_property": ["Our DFT code, r²SCAN+rVV10 single point with density of states (12 atoms, 147 k-points, 1,176-point k-mesh for the density of states): 85 s on 16 vCPUs (Intel Xeon)."]}}